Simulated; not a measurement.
{"formula": "Sc2TiSnN", "space_group": "P4/mmm", "property": "optical response and colour of a metal", "method": {"name": "r²SCAN", "program": "dft", "known_error": "In our tests on 21 metals, its reflectance near 633 nm missed the measured one by 4 percentage points in the median, but by 19 to 28 in copper, TiN and AuAl₂, and in an earlier test by 38 in VN."}, "notes": ["The spectrum is that of independent particles, without local fields or spin–orbit coupling. The free electrons' damping isn't calculated, but taken as 0.1 eV. The transitions between bands are smeared by 0.1 eV, and their lifetimes, which would smooth peaks and dips, are left out.", "A reflectance is a flat surface's at normal incidence, and the colour is that of its mirror reflection in daylight. They and ε are means over polarisations. The film is free-standing and has that mean ε, and the sunlight is AM1.5G. The sphere is far smaller than the wavelength, and a value for a range is a mean over photon energy. The dip is the lowest clear local minimum from 390 to 750 nm, and its place is only rough.", "These are the figures of the magnetic order that is given, and can change much with that order. The plasma energy and colour can be far off if the moments are false.", "The lowest plasmon is taken as the first energy at which ε₁ rises through zero with an ε₂ under 2, or under 5 if that zero is sharp. The strongest peak of energy loss can lie far higher. Over 8 eV ε₁ often grazes zero, so the plasmon can be many eV wide, and another zero could have counted. Its energy hasn't been tested against measurement.", "The remaining notes are on the crystal's structure and ground state.", "r²SCAN can give a metal moments that are too large, or that the real one lacks, and can choose the wrong order."], "structure": {"cell": {"a": 4.509, "c": 4.122}, "sites": [["Sc", "2e", 0, 0.5, 0.5], ["Ti", "1a", 0, 0, 0], ["Sn", "1c", 0.5, 0.5, 0], ["N", "1b", 0, 0, 0.5]], "relaxed_in": "r²SCAN", "starting_structure": "a calculated one from the Alexandria database"}, "values": {"unscreened_plasma_energy_of_free_electrons_eV": 2.03, "least_unscreened_plasma_energy_over_polarisations_eV": 1.94, "polarisation_of_plasmon_and_onset": "along c", "lowest_plasmon_eV": 15.45, "interband_onset_eV": null, "reflectance_percent": {"450 nm": 39, "550 nm": 43, "633 nm": 45, "650 nm": 47}, "permittivity_at_633_nm": {"ε1": 1.5, "ε2": 13}, "dip_in_reflectance": {"wavelength_nm": 480, "reflectance_percent": 36}, "interband_ε2": {"0.5 eV": 54, "0.75 eV": 33, "1 eV": 25, "1.25 eV": 23, "1.5 eV": 19, "2 eV": 13, "3 eV": 12, "5 eV": 9.9}, "colour_CIELAB": {"L*": 71, "a*": 1, "b*": 5, "C*": 5}, "sunlight_absorbed_by_an_opaque_piece_percent": 51, "daylight_through_a_10_nm_film_percent": 35, "width_of_hyperbolic_range_eV": 0.0, "absorption_of_a_small_sphere_in_water_um2_per_um3": {"400 to 700 nm": 16, "700 to 1350 nm": 6.4}, "mean_interband_ε2_from_800_to_2500_nm": 29}, "ground_state": {"method": "r²SCAN", "program": "dft", "energy_above_hull_meV_per_atom": 63, "magnetic_order": "antiferromagnetic"}, "notes_on_the_results": {"notes": ["The free electrons' plasma energy is 2.03 eV (1.9 across c and 2.2 along c). The plasmon is given for light polarised along c, where the crystal conducts best. That polarisation's ε₁ first rises through zero at 0.22 eV, but with an ε₂ of 172 that is too damped to count as a plasmon. The lowest zero that is sharp, or has little loss, is the plasmon at 15.45 eV.", "Up to 8 eV, the mean ε₂ of the transitions between bands has a local peak of 14 at 3.4 eV. For light polarised along c, the ε₂ of the transitions between bands is already over 1 at 0.3 eV, the lowest energy that is looked at, so no onset is given. A clear window, in which it stays under 1 just above the plasmon, is looked for only where the plasmon lies under 5 eV.", "At 633 nm, depending on the polarisation, it reflects 42% across c and 49% along c, a contrast of 7 points.", "Between 0.5 and 5 eV, a small sphere of it in water absorbs with its most prominent peak at 2.48 eV, where its cross-section for each volume is 19 μm² per μm³ and ε is 1.1 + 8.8i for the polarisation that absorbs most. By 5 eV that cross-section has risen further, to 50. The sphere's plasmon needs ε₁ near −3.5 and a small ε₂.", "From 0.42 eV to 1.40 eV, ε₁ is negative for one polarisation and positive for another, and that is the widest of several such stretches. But to count as hyperbolic it has to be larger in size than ε₂ in both, and no such range is 0.05 eV wide. Within that stretch it comes nearest at 0.97 eV, where ε is 7.9 + 27i across c and −7.2 + 24i along c."]}, "run_times": {"this_property": ["r²SCAN single point with independent-particle optics (10 atoms, 8×8×8 k-mesh, 136 bands, k·p interpolation between the k-points, spin-polarised): 3.0 min on 4 vCPUs (AMD EPYC)."]}}